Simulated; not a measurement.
{"formula": "Mn6Ga2CN", "space_group": "Fm-3m", "property": "electric field gradients and quadrupole couplings", "method": {"name": "r²SCAN", "program": "dft", "known_error": "In our tests on 74 crystals, none a known magnet or with a U, 83 quadrupole couplings lay typically 10% from the measured ones, but small ones can be far off, and in four salts with nearly degenerate d orbitals Fe's Mössbauer splittings were mostly 1.6 to 3 times too large."}, "notes": ["The gradients are for atoms at rest. Vzz is the tensor's principal value of largest size. A coupling is the size of eQVzz/h, for the isotope's tabulated quadrupole moment Q (Stone, IAEA, INDC(NDS)-0833, 2021).", "The gradients are those of the magnetic state, whose order, uneven filling of the orbitals or slight distortion can give a site a gradient or an asymmetry that the structure's symmetry forbids. Where it makes a site's atoms differ, the largest is given. An NQR line leaves out the hyperfine field of that order, which would split it.", "The remaining notes are on the crystal's structure and ground state.", "r²SCAN can give a metal moments that are too large, or that the real one lacks, and can choose the wrong order."], "caution": "Some of these results are doubtful; see the notes after them.", "structure": {"cell": {"a": 7.911}, "sites": [["Mn", "24e", 0.2487, 0, 0], ["Ga", "8c", 0.25, 0.25, 0.25], ["C", "4a", 0, 0, 0], ["N", "4b", 0.5, 0.5, 0.5]], "relaxed_in": "r²SCAN", "starting_structure": "a calculated one from the Alexandria database"}, "values": {"sites": {"Mn": {"Vzz_1e21_V_per_m2": -9.13, "asymmetry": 0.18, "Vzz_axis": "along ⟨100⟩ (along its bonds to C and N)", "isotope": "55Mn", "quadrupole_coupling_size_MHz": 72.9, "highest_NQR_line_MHz": 21.7}, "Ga": {"Vzz_1e21_V_per_m2": 1.96, "asymmetry": 0.0, "isotope": "69Ga", "quadrupole_coupling_size_MHz": 8.11, "highest_NQR_line_MHz": 4.06}, "C": {"Vzz_1e21_V_per_m2": 0.17, "asymmetry": 0.0}, "N": {"Vzz_1e21_V_per_m2": -0.21, "asymmetry": 0.0, "isotope": "14N", "quadrupole_coupling_size_MHz": 0.103, "highest_NQR_line_MHz": 0.077}}}, "ground_state": {"method": "r²SCAN", "program": "dft", "energy_above_hull_meV_per_atom": 0, "magnetic_order": "antiferromagnetic"}, "notes_on_the_results": {"notes": ["By Löwdin's projections, Mn's d orbitals hold 5.66 electrons, and dxy + dx²−y² − (dxz + dyz)/2 − dz² is +0.01, with z along the axis of Vzz. These counts move charge from anions to cations, so they compare only between sites with like neighbours, and to about 0.03 electron. A positive imbalance makes Vzz more positive, but uneven p orbitals, which aren't counted, often outweigh it.", "At Ga, C and N, a coarser mesh of k-points may change the gradient by up to a quarter, or by 0.04 × 10²¹ V/m² where it is small.", "The remaining notes are on the crystal's structure and ground state.", "In its magnetic order, a distortion strains the crystal by up to 0.8%, which is averaged out in the structure that is given."]}, "run_times": {"this_property": ["r²SCAN single point with electric field gradients, 2 runs (20 atoms, spin-polarised): 52 s (392 k-points) and 85 s (768 k-points) on 16 vCPUs (AMD EPYC).", "r²SCAN single point (20 atoms, 392 k-points, spin-polarised): 55 s on 16 vCPUs (AMD EPYC).", "Together these used 51 vCPU-minutes."]}}